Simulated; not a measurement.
{"formula": "Mo3CrB4", "space_group": "Amm2", "property": "Bader charges", "method": {"name": "r²SCAN, with Bader's analysis of the density", "program": "our DFT code", "known_error": "In our tests on over 100 crystals, our DFT code's and VASP's mean charges of an element differed by 0.01 e in the median, and by about 0.3 e at most, in perchlorates, where our DFT code's match a calculation with all the electrons."}, "notes": ["A Bader charge is not an oxidation state: in a salt it's usually smaller, and in an alloy it also counts how the atoms share the space.", "Our own script averages the atoms' charges, and gives any maximum of the density on a bond between two like atoms of a non-metal or metalloid to those atoms.", "Electrons between the atoms, as in an electride, count as an atom's unless the density has a maximum there.", "The remaining notes are on the crystal's structure and ground state.", "r²SCAN puts the magnetic metals Cr, Fe and Co too low in energy beside many of their compounds, so one that has been made can seem unstable, most of all where that element is among its competing phases.", "r²SCAN can give a metal moments that are too large, or that the real one lacks, and can choose the wrong order."], "caution": "The crystal's structure or ground state is in some doubt; see the notes after the results.", "values": {"mean_charges_e": {"Mo": 0.74, "Cr": 0.9, "B": -0.78}, "mean_basin_volumes_Å3": {"Mo": 12.6, "Cr": 9.2, "B": 8.2}}, "structure": {"cell": {"a": 6.07, "b": 3.147, "c": 8.341}, "sites": [["Mo", "2a", 0, 0, 0], ["Mo", "4c", 0.254, 0, 0.2899], ["Cr", "2b", 0.5, 0, 0.0044], ["B", "2a", 0, 0, 0.7053], ["B", "2b", 0.5, 0, 0.7014], ["B", "4c", 0.2577, 0, 0.5803]], "relaxed_in": "r²SCAN", "starting_structure": "a calculated one, made by putting other elements into a structure from the Materials Project or the Crystallography Open Database and relaxing it with the learned potential PET-OMat"}, "ground_state": {"method": "r²SCAN", "program": "our DFT code", "energy_above_hull_meV_per_atom": 27, "magnetic_order": "ferromagnetic"}, "notes_on_the_results": {"notes": ["The remaining notes are on the crystal's structure and ground state.", "Another structure of this formula, one from OQMD in space group Imm2, lies 15 meV per atom below the crystal."]}, "run_times": {"this_property": ["Our DFT code, r²SCAN single point with Bader charges (8 atoms, 1,176 k-points, spin-polarised): 39 s on 16 vCPUs (AMD EPYC)."]}}